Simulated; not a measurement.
{"formula": "ZnNiRhO4", "space_group": "Imma", "property": "relaxed structure and formation energy", "method": {"name": "r²SCAN+U (U = 2.4 eV on Ni)", "program": "dft", "known_error": "On oxides and halides with a U in our tests, it missed measured formation enthalpies by 0.03 eV per atom and volumes by 1% on average. Its competing phases and elements may have used one too. Put on one zero, their energies agreed within 0.13 meV per atom in nine of ten, but about one magnetic run in fifty ended in another state."}, "notes": ["A learned potential took the relaxation's first steps, and DFT finished it. No distortion of lower symmetry was looked for, except any that an order of spins or orbitals brings, so the crystal may be unstable against one.", "The hull is built from a list of measured and predicted phases of these elements, in the same method. Most of those were relaxed by a learned potential and then loosely by DFT, which in a few left the potential's cell as it was.", "The energies of the metals with a U, and of O₂, F₂ and Cl₂, each have a shift that is fitted to measured formation enthalpies.", "The states at the Fermi level are averaged over about 0.1 eV.", "A label such as O1 counts that element's sites, in the structure's order.", "The formation energy is relative to hcp Zn, Ni's fitted energy, fcc Rh and O₂'s fitted energy.", "Our list of phases has no other structure of this formula, so none was compared.", "The calculation leaves out spin–orbit coupling, which is strong on Rh, and can change or remove the moments, and with them the order and any gap.", "r²SCAN+U can choose the wrong magnetic order, or give one to a crystal that really has none."], "caution": "Some of these results are doubtful; see the notes after them.", "structure": {"cell": {"a": 5.84, "b": 6.009, "c": 8.473}, "sites": [["Zn", "4e", 0, 0.25, 0.638], ["Ni", "4c", 0.25, 0.25, 0.25], ["Rh", "4a", 0, 0, 0], ["O", "8h", 0, 0.0216, 0.2332], ["O", "8i", 0.2309, 0.25, 0.003]], "relaxed_in": "r²SCAN+U (U = 2.4 eV on Ni)", "before_relaxation": {"source": "a calculated one from the Alexandria database", "space_group": "Imma", "cell": {"a": 5.921, "b": 6.113, "c": 8.572}, "sites": [["Zn", "4e", 0, 0.25, 0.6392], ["Ni", "4c", 0.25, 0.25, 0.25], ["Rh", "4a", 0, 0, 0], ["O", "8h", 0, 0.0214, 0.2335], ["O", "8i", 0.2295, 0.25, 0.0031]]}}, "values": {"formation_energy_eV_per_atom": -1.287, "energy_above_hull_meV_per_atom": 6, "band_gap_eV": 0.0, "states_at_fermi_level_per_eV_per_atom": 0.37, "unenhanced_sommerfeld_coefficient_mJ_per_K2_per_mol_of_atoms": 0.87, "density_g_per_cm3": 6.5, "volume_Å3_per_atom": 10.62, "magnetic_order": "ferrimagnetic", "kind_of_order_is_decided_in_this_method": true, "net_moment_μB_per_formula_unit": 1.0, "dimensions_of_bonding": 3, "is_polar": false, "nearest_neighbours_Å": {"Zn–O": 1.96, "Rh–O": 1.98, "Ni–O": 2.01}, "neighbours": {"Zn": "4 O (2 at 1.96 and 2 at 1.97 Å) [ZnO₄ tetrahedron, angles 106 to 112°]", "Ni": "6 O (4 at 2.01 and 2 at 2.10 Å) [NiO₆ octahedron, angles 84 to 96°]", "Rh": "6 O (2 at 1.98 and 4 at 2.02 Å) [RhO₆ octahedron, angles 84 to 96°]", "O1": "1 Zn at 1.96 Å, 1 Rh at 1.98 Å and 2 Ni at 2.01 Å", "O2": "1 Zn at 1.97 Å, 2 Rh at 2.02 Å and 1 Ni at 2.10 Å"}, "shortest_distances_of_other_pairs_Å": {"Ni–Ni": 2.92, "Ni–Rh": 2.98, "Rh–Rh": 3.0, "Zn–Rh": 3.42, "Zn–Ni": 3.47, "Zn–Zn": 3.48}, "lowest_mixture_of_other_formulas": [{"formula": "RhO2", "space_group": "P4_2/mnm", "share_of_atoms": 0.429, "formation_energy_eV_per_atom": -1.055, "structure_is_from": "the Materials Project"}, {"formula": "NiO", "space_group": "Fm-3m", "share_of_atoms": 0.286, "formation_energy_eV_per_atom": -1.234, "structure_is_from": "the Materials Project"}, {"formula": "ZnO", "space_group": "P6_3mc", "share_of_atoms": 0.286, "formation_energy_eV_per_atom": -1.71, "structure_is_from": "the Materials Project"}], "energy_above_that_mixture_meV_per_atom": 6}, "notes_on_the_results": {"notes": ["Through its 4 O, Zn shares corners with 6 Ni and 6 Rh. Through its 6 O, Ni shares edges with 2 Ni and 4 Rh, and corners with 6 Zn. Through its 6 O, Rh shares edges with 4 Ni and 2 Rh, and corners with 6 Zn.", "The relaxed crystal is itself among the listed phases, one from Alexandria.", "Occupations of the d shells' natural orbitals, out of 1 for each spin, with U = 2.4 eV on Ni: Ni, majority 1.00 × 3, 0.99, 0.92 and minority 1.00 × 3, 0.19, 0.15.", "The electrons with a U may settle in several states, and this is the lowest that a search found in this cell.", "The crystal comes out as a metal with its U, which suits insulators: a U favours moments, and an order of charges or orbitals that would open a gap can be missed."]}, "run_times": {"relaxation_and_ground_state": ["The learned potential PET-OMat, first guess at the structure, which DFT may not use (14 atoms): 9 s on 4 vCPUs (AMD EPYC).", "r²SCAN+U single point (14 atoms, 4×4×4 k-mesh, spin-polarised): 2.5 min on 4 vCPUs (AMD EPYC).", "r²SCAN+U single point, 2 runs (spin-polarised, light settings): 18 s (14 atoms, 192 k-points) and 2.8 min (28 atoms, 96 k-points) on 16 vCPUs (AMD EPYC).", "r²SCAN+U search for the lowest filling of the orbitals, 2 runs (14 atoms, 16 k-points, spin-polarised, light settings): 12 to 27 s each on 4 vCPUs (AMD EPYC).", "r²SCAN+U single point, 7 runs (14 atoms): from 9 s (45 k-points, spin-polarised, light settings) to 24 s (6×6×6 k-mesh, spin-polarised, light settings) on 4 vCPUs (AMD EPYC), summing to 2.0 min.", "r²SCAN+U single point, 11 runs (spin-polarised): from 13 s (14 atoms, 192 k-points, light settings) to 2.0 min (28 atoms, 288 k-points) on 16 vCPUs (AMD EPYC), summing to 6.0 min.", "r²SCAN+U relaxation, 3 runs (spin-polarised): from 22 s (14 atoms, 288 k-points, 6 steps) to 90 s (28 atoms, 147 k-points, 7 steps) on 16 vCPUs (AMD EPYC), summing to 2.7 min.", "r²SCAN+U single point with band energies, 3 runs (14 atoms, 576 k-points, spin-polarised): from 21 s (bands at 13 k-points) to 36 s (bands at 244 k-points) on 16 vCPUs (AMD EPYC), summing to 78 s.", "Together these used 3.8 vCPU-hours."]}}